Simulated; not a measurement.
{"formula": "Mg2TeSe", "space_group": "I-42d", "property": "lattice thermal conductivity", "of": {"temperature_K": 600}, "method": {"name": "the phonons' Boltzmann equation with three-phonon, four-phonon and isotope scattering, and wave-like tunnelling between branches, on forces from r²SCAN+rVV10", "program": "The DFT code, phono3py 4.13 and FourPhonon 1.3, with our own scripts for the force constants", "known_error": "In our tests near 300 K, some in PBEsol, crystals that were too anharmonic for this method or had imaginary modes came out at 0.3 to 4 times the measured value."}, "notes": ["Te and Se are ordered here on sites with like surroundings, over which a real sample may mix them at random. The conductivity is the ordered model's. Scattering by disorder is left out, so the disordered alloy's may be several times lower, above all where it mixes unlike masses.", "Wavevectors q are in the reciprocal axes of the conventional cell.", "The values leave out spin–orbit coupling.", "The remaining notes are on the crystal's structure and ground state.", "The gap in r²SCAN+rVV10 is typically 20 to 30% too narrow, by our tests.", "With spin–orbit coupling a gap in r²SCAN+rVV10 is usually too narrow, so it needn't be nearer the real one than the gap without."], "caution": "Some of these results are doubtful; see the notes after them.", "structure": {"cell": {"a": 6.189, "c": 12.314}, "sites": [["Mg", "8d", 0.2773, 0.25, 0.125], ["Te", "4a", 0, 0, 0], ["Se", "4b", 0, 0, 0.5]], "relaxed_in": "r²SCAN+rVV10", "starting_structure": "a calculated one from the Alexandria database"}, "values": {"conductivity_W_per_m_K": null}, "ground_state": {"method": "r²SCAN+rVV10", "program": "dft", "energy_above_hull_meV_per_atom": 22, "magnetic_order": "none"}, "notes_on_the_results": {"notes": ["The conductivity isn't settled, since in displacements as large as thermal motion's at 600 K the cubic forces are 31.0% of the harmonic ones, and we trust force constants of the lattice at rest only up to 30%. Its phonons' widths are on average 2.1% of their frequencies. The fitted force constants give no imaginary phonon.", "The solution itself came to 4.38 W/(m K), as a mean over directions. That and the figures below may be far off, and count as no values. In our tests, crystals that were too anharmonic mostly came out at 0.4 to 0.9 times their measured conductivities, but CuI at 4 times. The force constants were fitted to the forces in 140 randomly displaced supercells, with Born charges found by perturbation theory with r²SCAN.", "By direction, the solution came to 4.41 W/(m K) in the plane of a and b, and 4.31 along c.", "The heat capacity is 1.38 MJ/(m³ K). In displacements as large as classical thermal motion's, the cubic forces are 31% of the harmonic ones. The strongest bonds set that figure, which says little of a loosely held atom. Over all the modes, most of which carry little heat, the phonons' widths are on average 2.1% of their frequencies, and would be 1.0% without four-phonon scattering. Four-phonon collisions make 25% of the scattering of those that carry the heat.", "Half of the heat is carried by phonons below 38 cm⁻¹, and nine tenths below 86, in a spectrum that reaches 319 and whose widest gap runs from 153 to 235. Half is carried by free paths of over 55 nm, in modes that hold 1.2% of the heat capacity. Half is carried by phonons that are faster than 2.2 km/s, and half by those that live longer than 20 ps. These medians follow whichever modes still carry the heat, so more scattering can raise them.", "By frequency, in steps of 20 cm⁻¹ from zero, the shares of the heat are 22, 32, 23, 11, 7 and 3%, with 3% above 120. By branch, counted from the lowest at each wavevector, the first 6 carry 25, 30, 20, 2, 4 and 4%, and the other 18 together 15%.", "These are the 8 modes with the largest shares of the heat on this mesh of 1,210 wavevectors, each with its number of equivalent wavevectors, its frequency, speed and lifetime, and their joint share: branch 3 at q = (1/11, 0, 1/5), ×8, 31 cm⁻¹, 4.1 km/s, 50 ps, 3.8%; branch 1 at q = (1/11, 0, 0), ×4, 11 cm⁻¹, 2.3 km/s, 290 ps, 3.8%; branch 3 at q = (1/11, 0, 0), ×4, 19 cm⁻¹, 3.9 km/s, 98 ps, 3.6%; branch 2 at q = (1/11, 0, 0), ×4, 12 cm⁻¹, 2.3 km/s, 230 ps, 3.1%; branch 2 at q = (1/11, 0, 1/5), ×8, 20 cm⁻¹, 2.6 km/s, 84 ps, 2.5%; branch 3 at q = (1/11, 1/11, 0), ×4, 30 cm⁻¹, 4.2 km/s, 59 ps, 2.1%; branch 1 at q = (0, 0, 1/5), ×2, 13 cm⁻¹, 2.4 km/s, 220 ps, 1.7%; branch 2 at q = (0, 0, 1/5), ×2, 13 cm⁻¹, 2.4 km/s, 220 ps, 1.7%. The modes nearest Γ also stand for the longer waves that the mesh misses, so their shares, and those of the lowest frequencies, depend on the mesh. The four-phonon rates are sampled at random, so the lifetime and share of a mode that is scattered mostly that way can be far off.", "It would be 36% higher without four-phonon scattering, 2% higher with one isotope of each element, and 1% lower by relaxation times, which treat every collision as resisting the flow. Tunnelling between modes gives 4% of it, or 0.16 W/(m K), which is left out of the shares of the heat above. Our own correction for the longest sound waves, which phono3py's mesh samples poorly, gives 11% of the conductivity. In grains of 100 nm, whose walls scatter every phonon, it is 2.67 W/(m K), or 61% as much. Of the heat in those grains, tunnelling aside, half is carried below 48 cm⁻¹ and nine tenths below 100, and the lowest three branches carry 61%. With the bulk crystal's tunnelling, the conductivity within such a grain is 2.69 W/(m K) along a, 2.69 along b and 2.63 along c. Tunnelling isn't calculated again for the mean values without four-phonon scattering, with one isotope of each element and in grains, but is held at 0.16 W/(m K).", "By the fitted force constants, the lowest optical mode at Γ is 65 cm⁻¹, moving the atoms mostly perpendicular to c, with 68% of its kinetic energy on Te, 19% on Mg and 13% on Se; and the lowest mode of the waves that double the cell, at q = (1/2, 1/2, 0), is 44 cm⁻¹, with 71% of its kinetic energy on Te, 17% on Mg and 12% on Se.", "A separate calculation of its harmonic spectrum, by frozen waves, found no imaginary mode at its own wavevectors.", "The remaining notes are on the crystal's structure and ground state.", "An estimate puts this formula's other structure higher. It rests on a stored DFT result in the DFT code's r²SCAN, shifted by a fit to the scale of the DFT code's r²SCAN+rVV10. Only the shift depends on a structure that a learned potential relaxed."]}, "run_times": {"this_property": ["Drawing of randomly displaced supercells: 1 s on 4 vCPUs (AMD EPYC).", "r²SCAN+rVV10 single point, 128 runs: from 6 s (24 atoms, 12 k-points) to 24 s (40 atoms, 12 k-points) on 16 vCPUs (AMD EPYC), summing to 28 min.", "r²SCAN+rVV10 single point, 16 runs (24 atoms, 9 k-points): 15 to 22 s each on 4 vCPUs (AMD EPYC), summing to 5.1 min.", "r²SCAN DFPT permittivity and Born charges with their ground state (8 atoms, 75 k-points, further k-points of its own for the field's response): 12 s on 16 vCPUs (AMD EPYC).", "phono3py and FourPhonon, phonon Boltzmann transport with three-phonon scattering and randomly sampled four-phonon processes, after a fit of force constants to given forces (8 atoms, 1,210 three-phonon q-points): 2.7 min on 16 vCPUs (AMD EPYC).", "Together these used 8.6 vCPU-hours."]}}